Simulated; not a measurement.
{"formula": "Ba2CaAl2As4", "space_group": "C2/m", "property": "point defect", "of": {"defect": "Ca vacancy"}, "method": {"name": "HSE06 supercell at one k-point, with the atoms held where r²SCAN+rVV10 left them after a search in PBEsol, and corrected for its size", "program": "VASP 6.6.1, with our DFT code for the band gap and the permittivities, our DFT code for the step to the valence-band top, and pydefect 0.10.1 for the correction", "known_error": "This sort of defect wasn't checked systematically, but donors' levels deeper than 0.1 eV were 0.3 eV from measured ones on average, and anion vacancies' 0.5 eV. Any check of this hybrid's levels against measurement, here or in the notes, used r²SCAN's step from the supercell's highest filled level to the valence-band top. None was repeated with the hybrid's own step, which is used here. That step is calculated in our DFT code, and is taken to be the same in VASP."}, "notes": ["Charges from +2 to −2 were calculated, in a supercell of 54 atoms whose images lie 11.0 Å apart. There, at one mean-value k-point, away from Γ, VASP relaxed 23 defect structures with PBEsol, and then, with r²SCAN+rVV10, the best at each charge that the defect held. A relaxation stops, often at its first step in the second functional, once it is predicted to gain under 4 meV more in the first or 8 meV in the second, and that gain is counted. One that runs out of steps may have up to 50 meV left. The size correction (after Kumagai and Oba) uses a static permittivity of 15.1 to 17.9 by axis.", "Only the nearest neighbours are listed, so longer bonds may be left out."], "caution": "Some of these results are doubtful; see the notes after them.", "values": {"host_band_gap_eV": 0.84, "stable_charges": [2, 0, -2], "further_charges_may_be_stable": true, "transition_levels": [{"charges": "+2/0", "above_valence_band_eV": 0.18, "below_conduction_band_eV": 0.66}, {"charges": "0/-2", "above_valence_band_eV": 0.52, "below_conduction_band_eV": 0.32}]}, "structure": {"cell": {"a": 15.914, "b": 4.129, "c": 7.767, "beta": 109.65}, "sites": [["Ba", "4i", 0.1235, 0, 0.5445], ["Ca", "2a", 0, 0, 0], ["Al", "4i", 0.3296, 0, 0.0231], ["As", "4i", 0.2106, 0, 0.181], ["As", "4i", 0.475, 0, 0.2502]], "relaxed_in": "r²SCAN+rVV10", "starting_structure": "a calculated one from the Alexandria database"}, "ground_state": {"method": "r²SCAN+rVV10", "program": "our DFT code", "energy_above_hull_meV_per_atom": 5, "magnetic_order": "none"}, "notes_on_the_results": {"notes": ["VASP then ran HSE06 on three of the defect's structures and on the perfect cell, with the atoms held. Those are the states that were stable in r²SCAN or might become so, and the hybrid hasn't tested any other charge. The valence-band top is the perfect cell's highest level, moved by HSE06's own step from its k-point to the true top, and the gap of 0.8 eV is HSE06's by our DFT code. The step from the perfect cell's highest filled level to the valence-band top is 0.07 eV, by two HSE06 runs in our DFT code on r²SCAN+rVV10's structures: the perfect supercell at its one k-point, and the crystal's own cell on a k-mesh. Having only one k-point shifts that level, usually downwards through the exact exchange, and counting the step from it cancels that error.", "A hybrid can put a charge's structures and spins in another order than r²SCAN+rVV10 does, and tends to favour bonds between anions. So any other one that r²SCAN+rVV10 had relaxed was to be repeated too, if by r²SCAN+rVV10's differences of energy it would come within 0.2 eV of being stable in HSE06, or within 0.8 eV where it has more such bonds than r²SCAN+rVV10's choice. That added one run, at a charge of +2, but that changes none of the stable states.", "As the Fermi level rises through the gap, the defect's charge goes from +2 to 0, then −2. (+2/0) lies 0.18 eV above the valence-band top and 0.66 eV below the conduction-band bottom. It takes more than one electron at once, and there the charge +1 lies at most 0.18 eV higher (which is what a free hole adds to the charge of 0), so the size of any negative U isn't known. (0/−2) lies 0.52 eV above the valence-band top and 0.32 eV below the conduction-band bottom. It takes more than one electron at once (negative U), and there the charge −1 lies at most 0.32 eV higher (as 0 with a free electron).", "Counting from the valence-band top, the study from r²SCAN+rVV10's energies, in the same gap, has (+2/0) at 0.15 eV; (0/−2) at 0.50 eV.", "At a charge of −2, its 6 nearest As (at first 2.95 to 3.17 Å away) move about 0.1 Å outwards, and its 4 nearest Al (at first 3.46 Å away) move about 0.1 Å inwards. At a charge of 0, its 6 nearest As (at first 2.95 to 3.17 Å away) move by up to 0.1 Å outwards and 0.7 Å inwards, and its 4 nearest Al (at first 3.46 Å away) move about 0.1 Å inwards, and two As have formed a bond of 2.61 Å. At a charge of +2, one As atom nearby moves 1.4 Å towards the site, and then has 2 Al at 2.52 to 3.37 Å, 2 As at 2.54 Å, 1 Ca at 3.21 Å and 1 Ba at 3.55 Å, while one other As atom moves 0.9 Å towards the site.", "At a charge of 0 or above, the vacancy's holes can bond the anions around it in many ways. So further starting structures brought those anions together, or moved one towards the empty site. The most promising new structures, if any, were also relaxed in r²SCAN+rVV10, and count where it finds them clearly lower. A still lower one isn't ruled out. That near the valence-band top, and at so high a charge, (+2/0) may not lie in the gap at all, given the error of the correction for the cell's size.", "The remaining notes are on the crystal's structure and ground state.", "At its size, the gap in r²SCAN+rVV10 is typically 20 to 40% too narrow, by our tests, and can be under half the real one."]}, "run_times": {"this_property": ["Our DFT code, r²SCAN single point, 2 runs (9 atoms): 9 s (48 k-points) and 16 s (160 k-points) on 4 vCPUs (AMD EPYC).", "Our DFT code, r²SCAN single point with band energies (9 atoms, 96 k-points, bands at 178 k-points): 15 s on 16 vCPUs (AMD EPYC).", "Our DFT code, r²SCAN single point with band energies, 2 runs (9 atoms, 96 k-points): 19 s (bands at 32 k-points) and 19 s (bands at 26 k-points) on 4 vCPUs (AMD EPYC).", "Our DFT code, HSE06 single point with band energies (9 atoms, 80 k-points, bands at 2 k-points): 2.4 min on 16 vCPUs (AMD EPYC).", "Our DFT code, r²SCAN single point with band energies (9 atoms, 80 k-points, bands at 4 k-points): 10 s on 4 vCPUs (AMD EPYC).", "Our DFT code, r²SCAN DFPT Γ-point phonons, permittivity and Born charges with their ground state (9 atoms, 160 k-points, further k-points of its own for the field's response): 95 s on 16 vCPUs (AMD EPYC).", "pydefect, finite-size charge corrections, 20 runs: 2 to 3 s each on 4 vCPUs, summing to 43 s.", "Our DFT code, HSE06 single point of the perfect supercell for the step to the valence-band top (54 atoms, 1 k-point): 28 s on 16 vCPUs (Intel Xeon).", "Our DFT code, HSE06 single point with band edges for the step to the valence-band top (9 atoms, 112 k-points): 27 s on 16 vCPUs (Intel Xeon).", "Its runs, timed or not, include those on the perfect crystal, and the semilocal search for the defect's structures."]}}